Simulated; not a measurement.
{"formula": "BaNd2NiO5", "space_group": "Immm", "property": "refractive index and optical absorption", "method": {"name": "r²SCAN+U by independent particles, moved to HSE06's gap, without excitons, local fields, phonons or spin–orbit coupling", "program": "our DFT code", "known_error": "We have no test on magnets or with 4f electrons held in the core, and in our tests on 54 other crystals with direct gaps over 1.2 eV, it missed the refractive index measured below the gap by 3% on average."}, "notes": ["In a magnet one shift for all transitions is crude, and those within an ion's own shell, which colour many such crystals, are missing. The 4f electrons of Nd are held in the core, so every transition from or to them is missing, and the real crystal can absorb light below these onsets.", "The onsets share the error of HSE06's gap. In our tests on 44 magnetic insulators of 3d metals, HSE06 missed the measured gap, mostly an edge of absorption, by 0.7 eV on average, and was usually too wide.", "The remaining notes are on the crystal's structure and ground state.", "Nd is calculated as trivalent, with its 4f electrons held in the core, so their moment and levels are left out. Its PAW file is pslibrary's, regenerated with an added f projector that was set by agreement with VASP.", "In our tests on oxides of divalent Mn or Ni, the gap in r²SCAN with a U was mostly too narrow, by up to 1.8 eV.", "r²SCAN+U can choose the wrong magnetic order, or give one to a crystal that really has none."], "structure": {"cell": {"a": 3.838, "b": 5.943, "c": 11.74}, "sites": [["Ba", "2a", 0, 0, 0], ["Nd", "4j", 0.5, 0, 0.2975], ["Ni", "2c", 0.5, 0.5, 0], ["O", "2d", 0.5, 0, 0.5], ["O", "8l", 0, 0.2415, 0.3558]], "relaxed_in": "r²SCAN+U (U = 2.4 eV on Ni)", "starting_structure": "a measured one from the Crystallography Open Database"}, "values": {"refractive_index_at_long_wavelengths": 2.05, "electronic_permittivity": 4.21, "refractive_index_at_589_nm": 2.1, "refractive_index_at_589_nm_by_polarisation": {"along a": 2.09, "along b": 2.08, "along c": 2.12}, "birefringence_at_long_wavelengths": 0.043, "birefringence_at_589_nm": 0.047, "abbe_number": 32, "onset_of_direct_absorption_at_1_per_μm_eV": 4.38, "onset_above_band_gap_eV": 0.86, "onset_of_direct_absorption_at_10_per_μm_eV": 5.01, "direct_absorption_at_589_nm_per_μm": 0, "efficiency_of_an_ideal_solar_cell_0.5_μm_thick_by_direct_absorption_percent": 0.1}, "ground_state": {"method": "r²SCAN+U", "program": "our DFT code", "energy_above_hull_meV_per_atom": 0, "magnetic_order_without_4f_moments": "antiferromagnetic"}, "notes_on_the_results": {"notes": ["Every transition is moved up by 0.93 eV, which makes the least direct gap 3.74 eV, as in HSE06. The band gap in HSE06 is 3.53 eV, and without phonons nothing is absorbed between the two.", "The transition across r²SCAN+U's least direct gap is weak: its Kane energy 2|p|²/m is 0.01 eV, as a mean over polarisations (0.04 along a, 0.00 along b and 0.00 along c). No transition at that point up to 3.0 eV higher has a mean Kane energy of 1 eV.", "Direct absorption that is under 1 per μm, but can still matter in a thick piece, begins at the least direct gap of 3.74 eV.", "Some polarisation reaches 1 per μm at 3.98 eV, and at 4.51 eV all of them do, a spread of 0.52 eV. By axis, it is first reached at 3.98 eV along a, 4.41 eV along b and 4.51 eV along c.", "Up to 11 eV, the mean ε₂, smoothed, has a peak of 6.3 at 9.0 eV."]}, "run_times": {"this_property": ["Our DFT code, HSE06 single point with band energies (18 atoms, 3×3×3 k-mesh, bands at 5 k-points, spin-polarised): 10 min on 16 vCPUs (Intel Xeon).", "Our DFT code, r²SCAN+U single point with independent-particle optics, 2 runs (18 atoms, 160 k-points, spin-polarised): 37 s (1 k-point for the optics, 70 empty bands) and 14 min (97 empty bands) on 16 vCPUs (Intel Xeon).", "Together these used 6.7 vCPU-hours."]}}